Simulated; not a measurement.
{"formula": "RhInSn3", "space_group": "C2/m", "property": "Bader charges", "method": {"name": "r²SCAN, with Bader's analysis of the density", "program": "our DFT code", "known_error": "In our tests on over 100 crystals, our DFT code's and VASP's mean charges of an element differed by 0.01 e in the median, and by about 0.3 e at most, in perchlorates, where our DFT code's match a calculation with all the electrons."}, "notes": ["Sites are numbered by element in the order of the structure's list, and are given only where an element's atoms differ by 0.05 e or more.", "A Bader charge is not an oxidation state: in a salt it's usually smaller, and in an alloy it also counts how the atoms share the space.", "Our own script averages the atoms' charges, and gives any maximum of the density on a bond between two like atoms of a non-metal or metalloid to those atoms.", "Electrons between the atoms, as in an electride, count as an atom's unless the density has a maximum there.", "The values leave out spin–orbit coupling.", "The remaining notes are on the crystal's structure and ground state.", "r²SCAN puts grey tin, the reference for Sn, about 0.1 eV per atom too far below white tin, the metal (against the real difference in Mehl et al., arXiv:2010.07168). So a metal's formation energy can be about 0.1 eV too high for each Sn atom, as our fit to measured intermetallics also finds, with a wide scatter. That changes its energy above the hull only where elemental Sn is a competing phase."], "structure": {"cell": {"a": 10.602, "b": 8.454, "c": 6.581, "beta": 126.77}, "sites": [["Rh", "4i", 0.2424, 0, 0.3724], ["In", "4i", 0.4466, 0, 0.2321], ["Sn", "4i", 0.0658, 0, 0.84], ["Sn", "8j", 0.2276, 0.3071, 0.2577]], "relaxed_in": "r²SCAN", "starting_structure": "a calculated one from the Alexandria database"}, "values": {"mean_charges_e": {"Rh": -1.02, "In": 0.36, "Sn": 0.22}, "charges_of_unlike_sites_e": {"Sn1": 0.26, "Sn2": 0.2}, "mean_basin_volumes_Å3": {"Rh": 20.7, "In": 22.3, "Sn": 25.1}}, "ground_state": {"method": "r²SCAN", "program": "our DFT code", "energy_above_hull_meV_per_atom": 125, "magnetic_order": "none"}, "run_times": {"this_property": ["Our DFT code, r²SCAN single point with Bader charges (10 atoms, 360 k-points): 18 s on 16 vCPUs (Intel Xeon)."]}}